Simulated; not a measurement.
{"series": "Capture at the levels of Cl_O in bixbyite Y₂O₃", "what_changes": "the charge", "about": "These values are gathered from the members' own records, and the series may have further members that aren't given here. A pair of members is compared in the methods that have both. The methods disagree on it if two put it in opposite orders, each by more than any stated margin, and it's otherwise too close to tell if one is within that margin. Signs are counted likewise. A percentage is null where the mean size is within the margin. Agreement between methods doesn't show that they're right.", "quantities": [{"quantity": "the level above the valence band, in eV", "methods_and_checks": ["DFT, in supercells of 120 to 224 sites, with the screened hybrid HSE06, r²SCAN with 1/ε∞ of exact exchange (DD-r²SCAN), the middle-range hybrid HISS and plain r²SCAN. Each has its own band edges and its own curves, along the line between the two charges' minima. A small v is a vacancy. HSE06's levels passed their lab check, missing 55 measured ones, mostly in Si, Ge and GaN, by 0.13 eV on average (10% of the gap), while HISS's and r²SCAN's failed it. HSE06's differences within a host missed by 0.14 eV, nearly their own mean size, its only three in oxides were about 0.4 eV too shallow, and no gate oxide or silicon nitride was checked."], "members": [{"member": "(+1/0)", "HSE06": 4.88, "DD-r²SCAN": 5.61, "HISS": 5.57, "r²SCAN": 4.1}, {"member": "(0/-1)", "note": "Its own record has further notes.", "HSE06": 5.16, "DD-r²SCAN": 5.89, "HISS": 5.86, "r²SCAN": 4.37}], "agreement": {"margin": 0.03, "all methods": {"on_each_member's_sign": {"agree": 2, "disagree": 0}, "on_each_pair's_order": {"disagree": 0}}, "DD-r²SCAN against HSE06": {"on_each_member's_sign": {"agree": 2, "disagree": 0}, "on_each_pair's_order": {"disagree": 0}, "mean_difference": 0.73, "mean_absolute_difference_as_percent_of_the_mean_size": 14.5, "mean_absolute_difference_in_changes_between_members_as_percent_of_their_mean_size": 0.0}, "HISS against HSE06": {"on_each_member's_sign": {"agree": 2, "disagree": 0}, "on_each_pair's_order": {"disagree": 0}, "mean_difference": 0.695, "mean_absolute_difference_as_percent_of_the_mean_size": 13.8, "mean_absolute_difference_in_changes_between_members_as_percent_of_their_mean_size": 3.6}, "r²SCAN against HSE06": {"on_each_member's_sign": {"agree": 2, "disagree": 0}, "on_each_pair's_order": {"disagree": 0}, "mean_difference": -0.785, "mean_absolute_difference_as_percent_of_the_mean_size": 15.6, "mean_absolute_difference_in_changes_between_members_as_percent_of_their_mean_size": 3.6}}}, {"quantity": "the mean of the two charges' relaxation energies, in eV", "methods_and_checks": ["DFT, in supercells of 120 to 224 sites, with the screened hybrid HSE06, r²SCAN with 1/ε∞ of exact exchange (DD-r²SCAN), the middle-range hybrid HISS and plain r²SCAN. Each has its own band edges and its own curves, along the line between the two charges' minima. A small v is a vacancy. These missed their lab check: 20 in HSE06, mostly in GaN, were too large by 0.17 eV on average (53% of their mean), as an offset and not a factor, though changes within a host were good to 28%."], "members": [{"member": "(+1/0)", "note": "HSE06's, DD-r²SCAN's, HISS's and r²SCAN's rest on an extended curve.", "HSE06": 1.25, "DD-r²SCAN": 1.34, "HISS": 1.34, "r²SCAN": 1.15}, {"member": "(0/-1)", "note": "Its own record has further notes. HSE06's, DD-r²SCAN's, HISS's and r²SCAN's rest on an extended curve.", "HSE06": 1.24, "DD-r²SCAN": 1.35, "HISS": 1.35, "r²SCAN": 1.17}], "agreement": {"margin": 0.03, "all methods": {"on_each_member's_sign": {"agree": 2, "disagree": 0}, "on_each_pair's_order": {"agree": 0, "disagree": 0}}, "DD-r²SCAN against HSE06": {"on_each_member's_sign": {"agree": 2, "disagree": 0}, "on_each_pair's_order": {"agree": 0, "disagree": 0}, "mean_difference": 0.1, "mean_absolute_difference_as_percent_of_the_mean_size": 8.0, "mean_absolute_difference_in_changes_between_members_as_percent_of_their_mean_size": null}, "HISS against HSE06": {"on_each_member's_sign": {"agree": 2, "disagree": 0}, "on_each_pair's_order": {"agree": 0, "disagree": 0}, "mean_difference": 0.1, "mean_absolute_difference_as_percent_of_the_mean_size": 8.0, "mean_absolute_difference_in_changes_between_members_as_percent_of_their_mean_size": null}, "r²SCAN against HSE06": {"on_each_member's_sign": {"agree": 2, "disagree": 0}, "on_each_pair's_order": {"agree": 0, "disagree": 0}, "mean_difference": -0.085, "mean_absolute_difference_as_percent_of_the_mean_size": 6.8, "mean_absolute_difference_in_changes_between_members_as_percent_of_their_mean_size": null}}}, {"quantity": "the classical barrier to capturing an electron, in eV, where the level is in the gap and the curves give one under 2.5", "methods_and_checks": ["DFT, in supercells of 120 to 224 sites, with the screened hybrid HSE06, r²SCAN with 1/ε∞ of exact exchange (DD-r²SCAN), the middle-range hybrid HISS and plain r²SCAN. Each has its own band edges and its own curves, along the line between the two charges' minima. A small v is a vacancy. These missed their lab check: half of 16 in HSE06 were 0.12 to 2.3 eV where the measured activation energy is under 0.09, so a high one doesn't show that the real capture is slow."], "members": [{"member": "(+1/0)", "note": "HSE06's, DD-r²SCAN's, HISS's and r²SCAN's rest on an extended curve.", "HSE06": 0.04, "DD-r²SCAN": 0.0, "HISS": 0.04, "r²SCAN": 0.07}, {"member": "(0/-1)", "note": "Its own record has further notes. DD-r²SCAN's and r²SCAN's rest on an extended curve.", "DD-r²SCAN": 0.03}]}, {"quantity": "the classical barrier to capturing a hole, in eV, where the level is in the gap and the curves give one under 2.5", "methods_and_checks": ["DFT, in supercells of 120 to 224 sites, with the screened hybrid HSE06, r²SCAN with 1/ε∞ of exact exchange (DD-r²SCAN), the middle-range hybrid HISS and plain r²SCAN. Each has its own band edges and its own curves, along the line between the two charges' minima. A small v is a vacancy. These missed their lab check: half of 16 in HSE06 were 0.12 to 2.3 eV where the measured activation energy is under 0.09, so a high one doesn't show that the real capture is slow."], "members": [{"member": "(+1/0)", "note": "HSE06's is over 2.5."}, {"member": "(0/-1)", "note": "Its own record has further notes. HSE06's is over 2.5. r²SCAN's rests on an extended curve."}]}]}